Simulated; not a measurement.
{"formula": "Ni2CuZn3", "space_group": "P4/mmm", "property": "optical response and colour of a metal", "method": {"name": "r²SCAN", "program": "dft", "known_error": "In our tests on 21 metals, its reflectance near 633 nm missed the measured one by 4 percentage points in the median, but by 19 to 28 in copper, TiN and AuAl₂, and in an earlier test by 38 in VN."}, "notes": ["The spectrum is that of independent particles, without local fields or spin–orbit coupling. The free electrons' damping isn't calculated, but taken as 0.1 eV. The transitions between bands are smeared by 0.1 eV, and their lifetimes, which would smooth peaks and dips, are left out.", "A reflectance is a flat surface's at normal incidence, and the colour is that of its mirror reflection in daylight. They and ε are means over polarisations. The film is free-standing and has that mean ε, and the sunlight is AM1.5G. The sphere is far smaller than the wavelength, and a value for a range is a mean over photon energy. The dip is the lowest clear local minimum from 390 to 750 nm, and its place is only rough.", "The lowest plasmon is taken as the first energy at which ε₁ rises through zero with an ε₂ under 2, or under 5 if that zero is sharp. The strongest peak of energy loss can lie far higher. Over 8 eV ε₁ often grazes zero, so the plasmon can be many eV wide, and another zero could have counted. Its energy hasn't been tested against measurement."], "structure": {"cell": {"a": 2.689, "c": 9.846}, "sites": [["Ni", "2g", 0, 0, 0.3377], ["Cu", "1a", 0, 0, 0], ["Zn", "1d", 0.5, 0.5, 0.5], ["Zn", "2h", 0.5, 0.5, 0.1757]], "relaxed_in": "r²SCAN", "starting_structure": "a calculated one from the Alexandria database"}, "values": {"unscreened_plasma_energy_of_free_electrons_eV": 6.63, "least_unscreened_plasma_energy_over_polarisations_eV": 6.08, "polarisation_of_plasmon_and_onset": "along c", "lowest_plasmon_eV": 13.22, "interband_onset_eV": null, "reflectance_percent": {"450 nm": 41, "550 nm": 59, "633 nm": 67, "650 nm": 69}, "permittivity_at_633_nm": {"ε1": -10, "ε2": 11}, "dip_in_reflectance": {"wavelength_nm": 400, "reflectance_percent": 38}, "interband_ε2": {"0.5 eV": 57, "0.75 eV": 36, "1 eV": 23, "1.25 eV": 18, "1.5 eV": 16, "2 eV": 11, "3 eV": 8.8, "5 eV": 7.9}, "plasmonic_quality_−ε1/ε2_at_633_nm": 0.9, "colour_CIELAB": {"L*": 81, "a*": 1, "b*": 17, "C*": 17}, "sunlight_absorbed_by_an_opaque_piece_percent": 31, "daylight_through_a_10_nm_film_percent": 38, "width_of_hyperbolic_range_eV": 0.0, "absorption_of_a_small_sphere_in_water_um2_per_um3": {"400 to 700 nm": 25, "700 to 1350 nm": 4.1}, "mean_interband_ε2_from_800_to_2500_nm": 27}, "ground_state": {"method": "r²SCAN", "program": "dft", "energy_above_hull_meV_per_atom": 3, "magnetic_order": "none"}, "notes_on_the_results": {"notes": ["The free electrons' plasma energy is 6.63 eV (6.1 across c and 7.6 along c). The plasmon is given for light polarised along c, where the crystal conducts best. With the transitions between bands, the lowest plasmon lies at 13.22 eV, where that polarisation's ε₁ rises through zero and ε₂, with the free electrons' part, is 1.4.", "Up to 8 eV, the mean ε₂ of the transitions between bands has a local peak of 12 at 3.7 eV. For light polarised along c, the ε₂ of the transitions between bands is already over 1 at 0.3 eV, the lowest energy that is looked at, so no onset is given. A clear window, in which it stays under 1 just above the plasmon, is looked for only where the plasmon lies under 5 eV.", "At 633 nm, depending on the polarisation, it reflects 67% across c and 69% along c, a contrast of 2 points.", "Between 0.5 and 5 eV, a small sphere of it in water absorbs with its most prominent peak at 2.64 eV, where its cross-section for each volume is 34 μm² per μm³ and ε is −1.5 + 7.5i for the polarisation that absorbs most. By 5 eV that cross-section has risen further, to 65. The sphere's plasmon needs ε₁ near −3.5 and a small ε₂.", "From 2.79 eV to 3.77 eV, ε₁ is negative for one polarisation and positive for another. But to count as hyperbolic it has to be larger in size than ε₂ in both, and no such range is 0.05 eV wide. Within that stretch it comes nearest at 3.49 eV, where ε is 3.7 + 12i across c and −3.3 + 11i along c."]}, "run_times": {"this_property": ["r²SCAN single point with independent-particle optics (6 atoms, 768 k-points, 34 empty bands, k·p interpolation between the k-points): 17 min on 4 vCPUs (AMD EPYC)."]}}